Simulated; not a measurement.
{"material": "RhO₂ on Ge(001)", "family": "metallic compounds on silicon and germanium", "design": {"semiconductor": "Ge", "face": "(001)", "contact": "RhO2"}, "name": "RhO₂ on Ge(001)", "semiconductor": "Ge", "semiconductor_face": "(001)", "contact": "RhO2", "contact_structure": "relaxed from COD 1538934", "contact_space_group": "P4_2/mnm", "spin": "none, so any magnetic order is left out", "terminating_element": null, "segregated_element": null, "method": "Periodic cells of alternating semiconductor and contact, each with two interfaces and its own orientation of the contact, which takes the strain. The learned potential PET-MAD chose each cell's endings and arrangement. Our DFT code then relaxed all but the semiconductor's middle in r²SCAN (PAW, 480 eV). That build's own runs of the bulk crystals set its energies and levels against tables of the crystals' lattices, energies of formation and HSE06 band edges. Those tables and the comparison with measurements were made beforehand, with older builds of our DFT code. A barrier joins r²SCAN's Fermi level to the bulk's HSE06 band edges through the electrostatic potential in that middle, with spin–orbit coupling in the valence edge. It and the interface energy are means of the cell's two interfaces. The interface energy is against the bulk semiconductor and the strained contact, whose strain energy is the learned potential's, at the chemical potentials given, which are in the middle of any range that is left free, and against the pure element for any added atoms. That with no reservoir has each cell at the potentials that favour it least, of those that the two crystals allow. A relaxation has settled once its forces are under 0.12 eV/Å and the next step promises under 0.03 eV, or once they are under 0.35 eV/Å and two steps have gained under 0.03 eV.", "check_against_measurements": {"summary": "This method failed its comparison with measurements on such contacts. Against published barriers of 12 compound contacts on Si and Ge, half of them sputtered nitrides and most with one reading, it was 0.30 eV off (root mean square). The difference between two contacts was 0.36 eV off, which is worse than the 0.26 eV of predicting none, and had the right sign in only 7 of 18 pairs that differ by 0.2 eV or more. Three of the nitrides, including the worst miss, had an amorphous layer at the interface, which the calculation lacks, but it fails without them too. SiGe and interface energies are unchecked. So these values are this method's, and aren't known to be a real contact's.", "properties": {}}, "known_limit": "In the comparison with measurements, six of the seven contacts on Ge whose electron barriers were calculated under 0.35 eV measure 0.49 to 0.60 eV. So a low calculated electron barrier on Ge, or a high one for holes, is probably not a real contact's.", "notes": ["every interface is clean and at 0 K; the search lets the outer 3 to 4 Å of each crystal mix, which for a reactive metal can take up most or all of the contact, as that may be only 11 Å thick", "the search is short and can miss the lowest arrangement, and the barriers have no image lowering or band bending", "the k-mesh is shifted to leave out the zone's centre, so states at a band's very edge aren't sampled; a negative barrier means that the Fermi level lies in the band, and its size is rough", "VASP supplied the band edges' small steps from the k-mesh to the true extrema, and the spin–orbit shift"], "caution": "Some of these results are doubtful; see the notes after them.", "electron_barrier_eV": 0.69, "hole_barrier_eV": -0.04, "hse06_band_gap_eV": 0.65, "interface_energy_J_per_m2": null, "interface_energy_with_no_reservoir_J_per_m2": null, "values_are": "means over the cells", "cells_without_a_result": 0, "barrier_standard_error_eV": 0.2, "barrier_standard_error_is": "from the difference between a cell's two interfaces", "chemical_potentials_against_the_elements_eV": {"Ge": 0.0, "Rh": -1.43, "O": -0.71}, "cells": [{"contact_face": "(001)", "contact_strains_percent": [0.0, 0.0], "area_angstrom2": 80.5, "formula": "Ge88O80Rh35", "electron_barrier_eV": 0.69, "hole_barrier_eV": -0.04, "interface_energy_J_per_m2": null, "rough_electron_barriers_at_the_semiconductors_upper_and_lower_faces_from_the_field_in_its_middle_eV": [0.31, 1.08], "k_mesh": [4, 4, 1], "largest_force_eV_per_angstrom": 0.088, "relaxation_settled": true, "thickest_mixed_layer_angstrom": 4.9, "contact_atoms": 115, "contact_atoms_over_3.6_angstrom_from_the_semiconductors": 49, "structure_from_the_learned_potential": {"lattice_angstrom": [[4.013, 8.027, 0.0], [-8.027, 4.013, 0.0], [-0.79, 0.253, 39.415]], "species": ["Rh", "Rh", "Rh", "O", "O", "O", "O", "Rh", "O", "O", "O", "O", "O", "O", "O", "Rh", "O", "O", "Rh", "Rh", "O", "O", "Rh", "O", "Ge", "Ge", "Ge", "Rh", "O", "O", "O", "O", "O", "Ge", "Ge", "O", "Ge", "Ge", "Ge", "O", "O", "Ge", "O", "Rh", "Ge", "Ge", "Ge", "Ge", "Ge", "Ge", "Ge", "Ge", "Ge", "Ge", "Ge", "Ge", "Ge", "Ge", "Ge", "Ge", "Ge", "Ge", "Ge", "Ge", "Ge", "Ge", "Ge", "Ge", "Ge", "Ge", "Ge", "Ge", "Ge", "Ge", "Ge", "Ge", "Ge", "Ge", "Ge", "Ge", "Ge", "Ge", "Ge", "Ge", "Ge", "Ge", "Ge", "Ge", "Ge", "Ge", "Ge", "Ge", "Ge", "Ge", "Ge", "Ge", "Ge", "Ge", "Ge", "Ge", "Ge", "Ge", "Ge", "Ge", "Ge", "Ge", "Ge", "Ge", "Ge", "Ge", "Ge", "Ge", "O", "Ge", "Ge", "Ge", "Ge", "Ge", "O", "Ge", "Rh", "O", "Rh", "O", "O", "O", "O", "O", "Ge", "Ge", "Ge", "Ge", "Rh", "O", "O", "O", "O", "O", "Rh", "Rh", "O", "O", "Ge", "O", "O", "O", "O", "O", "Rh", "O", "Rh", "Rh", "O", "Rh", "O", "O", "O", "O", "O", "Rh", "Rh", "Rh", "Rh", "O", "O", "O", "O", "O", "O", "O", "O", "Rh", "Rh", "Rh", "Rh", "O", "O", "O", "O", "O", "O", "O", "O", "Rh", "Rh", "Rh", "Rh", "O", "O", "O", "O", "O", "O", "O", "O", "Rh", "Rh", "Rh", "Rh", "O", "O", "O", "O"], "cartesian_positions_angstrom": [[-4.059, 3.412, -16.743], [1.96, 5.425, -16.657], [-2.03, 7.435, -16.651], [-3.841, 6.8, -16.657], [-5.855, 2.831, -16.665], [-2.212, 4.034, -16.609], [0.197, 4.798, -16.588], [-0.096, 1.415, -16.489], [-0.119, 7.883, -16.528], [-6.273, 6.21, -16.577], [-4.198, 10.129, -16.546], [2.164, 8.606, -16.496], [-3.792, 2.175, -15.159], [-4.547, 4.591, -15.164], [-1.803, 6.238, -15.041], [-5.022, 6.462, -15.114], [-2.468, 8.583, -15.002], [-5.634, 8.354, -14.903], [-3.044, 10.486, -14.974], [0.958, 8.429, -14.942], [-7.805, 4.256, -14.836], [-0.736, 2.517, -14.883], [-1.513, 4.314, -14.831], [1.618, 6.566, -13.981], [-3.776, 3.525, -13.947], [-4.835, 9.615, -13.794], [-1.901, 7.451, -13.797], [0.903, 3.053, -13.911], [-5.572, 3.018, -13.389], [-0.377, 8.121, -13.231], [1.993, 8.916, -13.092], [-1.148, 5.049, -12.836], [-3.106, 6.955, -12.624], [1.104, 7.407, -12.379], [-0.21, 1.078, -13.27], [-3.75, 4.148, -12.187], [0.224, 4.148, -11.893], [-2.568, 5.451, -11.721], [-5.798, 3.714, -11.748], [-3.772, 11.795, -11.981], [-5.823, 5.441, -11.2], [-4.482, 10.026, -11.261], [-1.016, 2.92, -11.274], [1.255, 5.976, -10.428], [-2.31, 10.1, -9.955], [-1.203, 5.927, -9.704], [-6.526, 5.884, -9.564], [-1.019, 2.077, -9.668], [1.956, 7.88, -8.858], [1.892, 4.199, -8.72], [-1.938, 8.021, -8.63], [-6.14, 3.882, -8.281], [-1.857, 3.99, -8.331], [-4.057, 8.051, -7.284], [0.075, 8.122, -7.202], [3.812, 7.933, -7.065], [-3.99, 3.997, -7.082], [0.127, 4.035, -6.957], [0.018, 10.036, -5.669], [-4.02, 6.067, -5.741], [-4.037, 9.959, -5.682], [-0.006, 1.962, -5.659], [0.02, 6.114, -5.684], [2.007, 6.02, -4.257], [-2.007, 2.007, -4.257], [-2.007, 6.02, -4.257], [-2.007, 10.033, -4.257], [-6.02, 6.02, -4.257], [2.007, 8.027, -2.838], [-2.007, 4.013, -2.838], [-2.007, 8.027, -2.838], [-6.02, 4.013, -2.838], [-6.02, 8.027, -2.838], [-4.013, 8.027, -1.419], [0.0, 0.0, -1.419], [0.0, 4.013, -1.419], [0.0, 8.027, -1.419], [-4.013, 4.013, -1.419], [-4.013, 10.033, 0.0], [0.0, 2.007, 0.0], [0.0, 6.02, 0.0], [0.0, 10.033, 0.0], [-4.013, 6.02, 0.0], [-2.007, 6.02, 1.419], [-2.007, 10.033, 1.419], [-6.02, 6.02, 1.419], [2.007, 6.02, 1.419], [-2.007, 2.007, 1.419], [-2.007, 8.027, 2.838], [-6.02, 4.013, 2.838], [-6.02, 8.027, 2.838], [2.007, 8.027, 2.838], [-2.007, 4.013, 2.838], [0.0, 4.013, 4.257], [0.0, 8.027, 4.257], [-4.013, 4.013, 4.257], [-4.013, 8.027, 4.257], [0.0, 0.0, 4.257], [-0.02, 6.021, 5.694], [-0.078, 10.025, 5.64], [-3.96, 6.041, 5.695], [-4.013, 10.021, 5.725], [0.009, 2.008, 5.69], [-2.103, 2.029, 7.002], [-5.954, 6.097, 7.087], [1.973, 6.096, 7.118], [-1.992, 6.098, 7.2], [-1.993, 9.911, 7.189], [-6.005, 4.021, 8.333], [-1.934, 3.984, 8.473], [1.788, 8.135, 8.486], [1.868, 4.097, 8.565], [-0.019, 3.834, 8.727], [-1.757, 7.958, 8.825], [-0.061, 0.176, 9.501], [-4.78, 3.7, 10.417], [0.323, 7.771, 10.492], [-3.593, 7.526, 10.534], [0.413, 1.543, 10.56], [-0.04, 3.287, 10.585], [-2.45, 3.184, 10.654], [-4.402, 10.936, 10.7], [2.002, 4.392, 11.062], [-1.765, 10.278, 11.085], [0.807, 6.256, 11.348], [-2.504, 6.533, 11.794], [-5.19, 4.79, 11.869], [-3.525, 8.702, 11.967], [-1.963, 4.854, 12.177], [-3.588, 10.469, 12.164], [-0.351, 9.61, 12.199], [-5.782, 6.451, 12.292], [1.244, 5.602, 13.323], [-0.625, 4.94, 13.384], [3.07, 6.444, 13.385], [-0.933, 8.398, 13.432], [0.963, 2.176, 13.529], [-2.617, 11.051, 13.514], [-2.818, 7.646, 13.561], [-4.734, 3.6, 13.569], [-2.967, 4.39, 13.589], [-4.626, 6.842, 13.62], [-0.843, 1.632, 13.706], [1.65, 4.567, 14.989], [0.774, 6.853, 15.019], [-1.243, 2.792, 15.106], [-0.401, 0.511, 15.117], [-3.265, 8.808, 15.073], [-3.823, 10.682, 15.091], [-2.248, 6.565, 15.098], [-1.768, 4.688, 15.123], [0.21, 8.662, 15.14], [-4.321, 2.519, 15.134], [-5.864, 6.669, 15.164], [-5.328, 4.82, 15.161], [-4.659, 7.034, 16.658], [-0.588, 4.995, 16.642], [-2.633, 11.018, 16.646], [1.382, 8.984, 16.679], [-2.805, 7.683, 16.623], [1.212, 5.697, 16.555], [-4.813, 3.679, 16.641], [-0.826, 1.658, 16.691], [-1.004, 8.408, 16.662], [3.031, 6.346, 16.615], [-2.975, 4.374, 16.652], [0.971, 2.373, 16.69], [-2.363, 6.541, 18.182], [1.652, 4.549, 18.15], [-4.355, 2.512, 18.185], [-0.372, 0.52, 18.225], [-1.791, 4.678, 18.204], [-5.843, 6.7, 18.201], [0.205, 8.676, 18.21], [-3.822, 10.7, 18.184], [-3.255, 8.839, 18.178], [0.752, 6.816, 18.151], [-5.263, 4.832, 18.183], [-1.279, 2.804, 18.226], [-4.647, 7.048, 19.722], [-0.601, 4.995, 19.745], [-2.644, 11.056, 19.713], [1.378, 8.999, 19.762], [-2.804, 7.693, 19.715], [1.213, 5.686, 19.686], [-4.806, 3.669, 19.687], [-0.823, 1.668, 19.778], [-0.973, 8.326, 19.739], [3.024, 6.359, 19.718], [-2.976, 4.338, 19.736], [0.987, 2.374, 19.746], [-2.371, 6.534, 21.253], [1.725, 4.577, 21.253], [-4.388, 2.48, 21.224], [-0.388, 0.54, 21.338], [-1.765, 4.675, 21.327], [-5.838, 6.706, 21.269], [0.198, 8.648, 21.314], [-3.814, 10.725, 21.29], [-3.184, 8.87, 21.252], [0.779, 6.806, 21.239], [-5.259, 4.847, 21.193], [-1.292, 2.791, 21.337]]}, "structure_relaxed_in_r2scan": {"lattice_angstrom": [[4.013, 8.027, 0.0], [-8.027, 4.013, 0.0], [-0.783, 0.247, 39.324]], "species": ["Rh", "Rh", "Rh", "O", "O", "O", "O", "Rh", "O", "O", "O", "O", "O", "O", "O", "Rh", "O", "O", "Rh", "Rh", "O", "O", "Rh", "O", "Ge", "Ge", "Ge", "Rh", "O", "O", "O", "O", "O", "Ge", "Ge", "O", "Ge", "Ge", "Ge", "O", "O", "Ge", "O", "Rh", "Ge", "Ge", "Ge", "Ge", "Ge", "Ge", "Ge", "Ge", "Ge", "Ge", "Ge", "Ge", "Ge", "Ge", "Ge", "Ge", "Ge", "Ge", "Ge", "Ge", "Ge", "Ge", "Ge", "Ge", "Ge", "Ge", "Ge", "Ge", "Ge", "Ge", "Ge", "Ge", "Ge", "Ge", "Ge", "Ge", "Ge", "Ge", "Ge", "Ge", "Ge", "Ge", "Ge", "Ge", "Ge", "Ge", "Ge", "Ge", "Ge", "Ge", "Ge", "Ge", "Ge", "Ge", "Ge", "Ge", "Ge", "Ge", "Ge", "Ge", "Ge", "Ge", "Ge", "Ge", "Ge", "Ge", "Ge", "Ge", "O", "Ge", "Ge", "Ge", "Ge", "Ge", "O", "Ge", "Rh", "O", "Rh", "O", "O", "O", "O", "O", "Ge", "Ge", "Ge", "Ge", "Rh", "O", "O", "O", "O", "O", "Rh", "Rh", "O", "O", "Ge", "O", "O", "O", "O", "O", "Rh", "O", "Rh", "Rh", "O", "Rh", "O", "O", "O", "O", "O", "Rh", "Rh", "Rh", "Rh", "O", "O", "O", "O", "O", "O", "O", "O", "Rh", "Rh", "Rh", "Rh", "O", "O", "O", "O", "O", "O", "O", "O", "Rh", "Rh", "Rh", "Rh", "O", "O", "O", "O", "O", "O", "O", "O", "Rh", "Rh", "Rh", "Rh", "O", "O", "O", "O"], "cartesian_positions_angstrom": [[-4.039, 3.41, -16.692], [1.984, 5.434, -16.582], [-2.006, 7.443, -16.607], [-3.814, 6.841, -16.601], [-5.834, 2.862, -16.622], [-2.179, 4.004, -16.564], [0.203, 4.828, -16.522], [-0.069, 1.432, -16.428], [-0.128, 7.954, -16.502], [-6.249, 6.266, -16.49], [-4.161, 10.098, -16.491], [2.169, 8.642, -16.447], [-3.781, 2.177, -15.112], [-4.504, 4.598, -15.148], [-1.737, 6.242, -15.016], [-4.975, 6.468, -15.028], [-2.433, 8.596, -14.975], [-5.597, 8.358, -14.772], [-3.043, 10.495, -14.935], [0.955, 8.43, -14.896], [-7.765, 4.282, -14.806], [-0.76, 2.485, -14.823], [-1.496, 4.31, -14.775], [1.611, 6.556, -13.929], [-3.739, 3.548, -13.906], [-4.814, 9.653, -13.698], [-1.902, 7.448, -13.765], [0.868, 3.088, -13.893], [-5.552, 3.05, -13.37], [-0.377, 8.117, -13.19], [1.983, 8.903, -13.076], [-1.164, 5.053, -12.784], [-3.163, 6.926, -12.66], [1.094, 7.395, -12.329], [-0.215, 1.1, -13.233], [-3.754, 4.149, -12.13], [0.207, 4.149, -11.839], [-2.591, 5.466, -11.678], [-5.804, 3.721, -11.717], [-3.769, 11.834, -11.959], [-5.82, 5.454, -11.172], [-4.48, 10.075, -11.176], [-0.988, 2.874, -11.264], [1.281, 5.984, -10.385], [-2.275, 10.094, -9.936], [-1.21, 5.945, -9.669], [-6.505, 5.88, -9.518], [-1.005, 2.066, -9.63], [1.946, 7.88, -8.833], [1.895, 4.201, -8.7], [-1.963, 8.013, -8.566], [-6.132, 3.865, -8.249], [-1.886, 3.984, -8.338], [-4.084, 8.06, -7.244], [0.07, 8.11, -7.174], [3.812, 7.938, -7.055], [-3.986, 3.981, -7.062], [0.104, 4.029, -6.958], [0.017, 10.027, -5.652], [-4.022, 6.058, -5.733], [-4.033, 9.971, -5.665], [-0.007, 1.961, -5.659], [0.017, 6.096, -5.676], [2.007, 6.02, -4.257], [-2.007, 2.007, -4.257], [-2.007, 6.02, -4.257], [-2.007, 10.033, -4.257], [-6.02, 6.02, -4.257], [2.007, 8.027, -2.838], [-2.007, 4.013, -2.838], [-2.007, 8.027, -2.838], [-6.02, 4.013, -2.838], [-6.02, 8.027, -2.838], [-4.013, 8.027, -1.419], [0.0, 0.0, -1.419], [0.0, 4.013, -1.419], [0.0, 8.027, -1.419], [-4.013, 4.013, -1.419], [-4.013, 10.033, 0.0], [0.0, 2.007, 0.0], [0.0, 6.02, 0.0], [0.0, 10.033, 0.0], [-4.013, 6.02, 0.0], [-2.007, 6.02, 1.419], [-2.007, 10.033, 1.419], [-6.02, 6.02, 1.419], [2.007, 6.02, 1.419], [-2.007, 2.007, 1.419], [-2.007, 8.027, 2.838], [-6.02, 4.013, 2.838], [-6.02, 8.027, 2.838], [2.007, 8.027, 2.838], [-2.007, 4.013, 2.838], [0.0, 4.013, 4.257], [0.0, 8.027, 4.257], [-4.013, 4.013, 4.257], [-4.013, 8.027, 4.257], [0.0, 0.0, 4.257], [-0.034, 6.018, 5.675], [-0.072, 10.022, 5.641], [-3.973, 6.036, 5.678], [-3.999, 10.018, 5.713], [0.005, 2.01, 5.678], [-2.098, 2.024, 6.999], [-5.969, 6.126, 7.058], [1.97, 6.074, 7.06], [-2.009, 6.076, 7.184], [-1.984, 9.917, 7.185], [-6.015, 4.046, 8.319], [-1.904, 3.976, 8.47], [1.811, 8.104, 8.441], [1.862, 4.118, 8.532], [-0.029, 3.822, 8.753], [-1.761, 7.936, 8.806], [-0.066, 0.175, 9.48], [-4.751, 3.756, 10.371], [0.34, 7.774, 10.439], [-3.602, 7.614, 10.523], [0.358, 1.549, 10.536], [-0.005, 3.302, 10.601], [-2.448, 3.18, 10.654], [-4.398, 10.943, 10.686], [2.059, 4.419, 10.98], [-1.748, 10.342, 11.025], [0.843, 6.256, 11.259], [-2.552, 6.524, 11.717], [-5.164, 4.834, 11.823], [-3.416, 8.742, 11.941], [-1.944, 4.876, 12.135], [-3.55, 10.5, 12.137], [-0.346, 9.616, 12.128], [-5.751, 6.501, 12.267], [1.285, 5.599, 13.276], [-0.619, 5.038, 13.339], [3.116, 6.433, 13.362], [-0.88, 8.384, 13.369], [0.995, 2.16, 13.487], [-2.589, 11.103, 13.477], [-2.785, 7.652, 13.522], [-4.691, 3.61, 13.519], [-2.917, 4.377, 13.555], [-4.599, 6.882, 13.59], [-0.831, 1.638, 13.68], [1.644, 4.549, 14.953], [0.851, 6.867, 14.989], [-1.168, 2.817, 15.065], [-0.394, 0.508, 15.081], [-3.158, 8.834, 15.035], [-3.782, 10.689, 15.054], [-2.266, 6.566, 15.063], [-1.732, 4.707, 15.087], [0.256, 8.67, 15.089], [-4.317, 2.522, 15.078], [-5.834, 6.674, 15.123], [-5.23, 4.841, 15.113], [-4.642, 7.086, 16.624], [-0.569, 5.047, 16.603], [-2.616, 11.07, 16.606], [1.407, 9.041, 16.631], [-2.773, 7.688, 16.58], [1.249, 5.702, 16.522], [-4.776, 3.682, 16.597], [-0.782, 1.668, 16.658], [-0.949, 8.394, 16.608], [3.082, 6.314, 16.578], [-2.915, 4.332, 16.618], [1.023, 2.334, 16.654], [-2.363, 6.538, 18.136], [1.644, 4.547, 18.119], [-4.362, 2.511, 18.144], [-0.375, 0.517, 18.195], [-1.752, 4.687, 18.17], [-5.808, 6.704, 18.169], [0.245, 8.689, 18.167], [-3.788, 10.703, 18.15], [-3.175, 8.857, 18.133], [0.834, 6.834, 18.111], [-5.188, 4.848, 18.141], [-1.194, 2.824, 18.196], [-4.626, 7.084, 19.684], [-0.583, 5.046, 19.713], [-2.625, 11.093, 19.68], [1.402, 9.034, 19.732], [-2.773, 7.697, 19.668], [1.245, 5.694, 19.657], [-4.772, 3.677, 19.646], [-0.783, 1.676, 19.751], [-0.919, 8.291, 19.694], [3.074, 6.326, 19.687], [-2.923, 4.306, 19.699], [1.043, 2.341, 19.722], [-2.366, 6.531, 21.207], [1.732, 4.579, 21.236], [-4.379, 2.479, 21.178], [-0.369, 0.543, 21.306], [-1.738, 4.681, 21.289], [-5.8, 6.71, 21.247], [0.224, 8.656, 21.273], [-3.781, 10.728, 21.251], [-3.135, 8.879, 21.203], [0.849, 6.822, 21.222], [-5.186, 4.86, 21.158], [-1.202, 2.817, 21.304]]}}, {"contact_face": "(100)", "contact_strains_percent": [0.0, -3.1], "area_angstrom2": 80.5, "formula": "Ge85O76Rh30", "electron_barrier_eV": 0.69, "hole_barrier_eV": -0.04, "interface_energy_J_per_m2": null, "rough_electron_barriers_at_the_semiconductors_upper_and_lower_faces_from_the_field_in_its_middle_eV": [0.62, 0.76], "depth_of_the_deepest_atom_whose_bonding_differs_from_the_bulks_angstrom": 4.2, "k_mesh": [4, 4, 1], "largest_force_eV_per_angstrom": 0.071, "relaxation_settled": true, "thickest_mixed_layer_angstrom": 3.0, "contact_atoms": 106, "contact_atoms_over_3.6_angstrom_from_the_semiconductors": 56, "structure_from_the_learned_potential": {"lattice_angstrom": [[4.013, 8.027, 0.0], [-8.027, 4.013, 0.0], [-2.11, -0.637, 37.754]], "species": ["O", "O", "O", "O", "O", "O", "O", "O", "O", "O", "O", "O", "Rh", "Rh", "Rh", "Rh", "Rh", "Rh", "O", "O", "O", "O", "O", "O", "O", "O", "O", "O", "O", "O", "Ge", "Ge", "Ge", "Ge", "Ge", "Ge", "O", "O", "Ge", "Ge", "Ge", "Ge", "Ge", "Ge", "Ge", "Ge", "Ge", "Ge", "Ge", "Ge", "Ge", "Ge", "Ge", "Ge", "Ge", "Ge", "Ge", "Ge", "Ge", "Ge", "Ge", "Ge", "Ge", "Ge", "Ge", "Ge", "Ge", "Ge", "Ge", "Ge", "Ge", "Ge", "Ge", "Ge", "Ge", "Ge", "Ge", "Ge", "Ge", "Ge", "Ge", "Ge", "Ge", "Ge", "Ge", "Ge", "Ge", "Ge", "Ge", "Ge", "Ge", "Ge", "Ge", "Ge", "Ge", "Ge", "Ge", "Ge", "Ge", "Ge", "Ge", "Ge", "Ge", "Ge", "Ge", "Ge", "Ge", "O", "Ge", "Ge", "Ge", "Ge", "O", "Ge", "O", "Ge", "Ge", "Ge", "O", "Ge", "Ge", "O", "O", "O", "O", "O", "O", "O", "O", "O", "O", "Rh", "Rh", "Rh", "Rh", "Rh", "Rh", "O", "O", "O", "O", "O", "O", "O", "O", "O", "O", "O", "O", "Rh", "Rh", "Rh", "Rh", "Rh", "Rh", "O", "O", "O", "O", "O", "O", "O", "O", "O", "O", "O", "O", "Rh", "Rh", "Rh", "Rh", "Rh", "Rh", "O", "O", "O", "O", "O", "O", "O", "O", "O", "O", "O", "O", "Rh", "Rh", "Rh", "Rh", "Rh", "Rh"], "cartesian_positions_angstrom": [[-2.287, 6.366, -15.899], [-4.99, 7.691, -15.881], [-4.294, 2.353, -15.865], [-6.982, 3.704, -15.855], [0.383, 5.025, -15.852], [-1.611, 1.039, -15.823], [-2.644, 9.057, -15.164], [0.043, 7.742, -15.116], [2.719, 6.406, -15.098], [-4.618, 5.005, -15.093], [-1.957, 3.698, -15.073], [0.754, 2.366, -15.061], [-1.756, 7.483, -14.446], [-4.437, 8.819, -14.433], [0.911, 6.162, -14.377], [-3.751, 3.41, -14.367], [-6.411, 4.768, -14.361], [-1.037, 2.138, -14.322], [-3.529, 7.245, -13.51], [-5.539, 3.179, -13.354], [-0.865, 6.005, -13.337], [1.893, 4.72, -13.235], [-0.059, 0.723, -13.136], [-2.785, 2.002, -13.127], [-3.899, 9.922, -12.762], [-3.196, 4.523, -12.636], [-5.786, 5.887, -12.642], [-1.26, 8.534, -12.629], [1.294, 7.177, -12.44], [-0.496, 3.22, -12.385], [-4.052, 6.059, -12.39], [-2.171, 10.052, -12.201], [2.469, 5.848, -11.95], [-2.228, 3.176, -11.922], [-0.474, 7.034, -11.907], [0.587, 1.793, -11.831], [-3.644, 6.529, -10.754], [-2.483, 3.064, -10.207], [-2.002, 6.382, -9.933], [-2.672, 10.116, -9.741], [2.842, 6.012, -9.576], [0.608, 1.927, -9.385], [-2.021, 4.161, -8.759], [2.251, 8.275, -8.711], [-5.968, 7.89, -8.615], [-6.125, 4.072, -8.478], [-1.962, 8.207, -8.385], [0.02, 4.07, -7.191], [-4.005, 4.031, -7.228], [0.186, 8.082, -7.193], [-4.03, 7.922, -7.052], [3.977, 7.949, -6.961], [0.029, 10.057, -5.731], [-4.003, 5.938, -5.665], [-4.025, 9.942, -5.626], [-0.009, 2.035, -5.692], [-0.004, 6.072, -5.716], [2.007, 6.02, -4.257], [-2.007, 2.007, -4.257], [-2.007, 6.02, -4.257], [-2.007, 10.033, -4.257], [-6.02, 6.02, -4.257], [2.007, 8.027, -2.838], [-2.007, 4.013, -2.838], [-2.007, 8.027, -2.838], [-6.02, 4.013, -2.838], [-6.02, 8.027, -2.838], [-4.013, 8.027, -1.419], [0.0, 0.0, -1.419], [0.0, 4.013, -1.419], [-0.0, 8.027, -1.419], [-4.013, 4.013, -1.419], [-4.013, 10.033, 0.0], [0.0, 2.007, 0.0], [-0.0, 6.02, 0.0], [0.0, 10.033, 0.0], [-4.013, 6.02, 0.0], [-2.007, 6.02, 1.419], [-2.007, 10.033, 1.419], [-6.02, 6.02, 1.419], [2.007, 6.02, 1.419], [-2.007, 2.007, 1.419], [-2.007, 8.027, 2.838], [-6.02, 4.013, 2.838], [-6.02, 8.027, 2.838], [2.007, 8.027, 2.838], [-2.007, 4.013, 2.838], [0.0, 4.013, 4.257], [-0.0, 8.027, 4.257], [-4.013, 4.013, 4.257], [-4.013, 8.027, 4.257], [0.0, 0.0, 4.257], [0.078, 6.027, 5.71], [-0.065, 10.033, 5.692], [-4.008, 6.01, 5.677], [-3.97, 10.033, 5.74], [-0.09, 2.009, 5.621], [-6.111, 6.068, 6.965], [-1.959, 6.094, 7.084], [-2.08, 1.91, 7.084], [-1.989, 10.018, 7.244], [2.082, 6.049, 7.231], [-1.769, 3.98, 8.292], [-6.328, 4.152, 8.502], [-5.851, 7.95, 8.539], [-1.819, 7.992, 8.699], [1.881, 8.044, 8.735], [-4.908, 4.982, 9.251], [0.114, 3.321, 9.633], [-3.522, 4.138, 9.952], [-3.831, 7.621, 9.995], [-0.18, 0.116, 10.253], [-4.414, 2.582, 10.237], [0.067, 7.27, 10.345], [3.32, 6.785, 11.42], [0.039, 4.731, 11.638], [-3.041, 5.739, 11.753], [-0.634, 9.937, 11.818], [0.176, 8.406, 11.819], [-3.96, 9.233, 11.83], [0.297, 1.565, 12.258], [-1.639, 4.566, 12.381], [-2.32, 9.853, 12.388], [0.931, 3.229, 12.478], [-4.522, 5.797, 12.68], [-2.228, 6.911, 13.037], [-4.061, 2.932, 13.134], [0.596, 5.67, 13.112], [-1.254, 1.554, 13.202], [-4.671, 8.552, 13.302], [-6.851, 4.501, 13.382], [-1.196, 5.525, 14.154], [-5.852, 2.852, 14.217], [1.506, 4.2, 14.203], [-3.891, 6.849, 14.2], [0.886, 9.471, 14.227], [3.494, 8.124, 14.376], [-0.945, 9.253, 14.869], [-0.284, 3.942, 14.917], [-2.994, 5.28, 14.92], [1.686, 7.876, 14.977], [-3.613, 10.587, 15.005], [-5.645, 6.668, 15.01], [-2.632, 2.593, 15.681], [-0.642, 6.608, 15.682], [0.036, 1.252, 15.763], [-5.302, 3.929, 15.714], [2.049, 5.272, 15.716], [-3.269, 7.965, 15.681], [-3.514, 4.181, 16.458], [-1.502, 8.182, 16.473], [-6.181, 5.52, 16.488], [-4.177, 9.489, 16.508], [-0.836, 2.858, 16.465], [1.14, 6.813, 16.504], [0.276, 8.405, 17.276], [-1.723, 4.428, 17.256], [-2.386, 9.745, 17.276], [-4.388, 5.749, 17.274], [2.939, 7.05, 17.286], [0.946, 3.074, 17.282], [-4.06, 3.064, 17.997], [-2.058, 7.08, 18.019], [-6.74, 4.396, 18.004], [-4.744, 8.394, 18.028], [-1.398, 1.733, 18.0], [0.602, 5.722, 18.032], [0.835, 9.52, 18.789], [-1.179, 5.501, 18.806], [-1.835, 10.857, 18.788], [-3.847, 6.836, 18.806], [3.506, 8.182, 18.785], [1.493, 4.159, 18.813], [-0.948, 9.291, 19.577], [-2.964, 5.26, 19.58], [-3.626, 10.633, 19.564], [-5.643, 6.598, 19.572], [1.72, 7.953, 19.577], [-0.301, 3.922, 19.581], [-2.636, 2.574, 20.324], [-0.621, 6.613, 20.324], [-5.306, 3.915, 20.316], [-3.292, 7.956, 20.312], [0.037, 1.238, 20.316], [2.049, 5.282, 20.317], [-3.517, 4.145, 21.114], [-1.5, 8.19, 21.111], [-6.194, 5.487, 21.093], [-4.181, 9.536, 21.088], [-0.847, 2.807, 21.113], [1.167, 6.858, 21.118]]}, "structure_relaxed_in_r2scan": {"lattice_angstrom": [[4.013, 8.027, 0.0], [-8.027, 4.013, 0.0], [-2.066, -0.723, 37.77]], "species": ["O", "O", "O", "O", "O", "O", "O", "O", "O", "O", "O", "O", "Rh", "Rh", "Rh", "Rh", "Rh", "Rh", "O", "O", "O", "O", "O", "O", "O", "O", "O", "O", "O", "O", "Ge", "Ge", "Ge", "Ge", "Ge", "Ge", "O", "O", "Ge", "Ge", "Ge", "Ge", "Ge", "Ge", "Ge", "Ge", "Ge", "Ge", "Ge", "Ge", "Ge", "Ge", "Ge", "Ge", "Ge", "Ge", "Ge", "Ge", "Ge", "Ge", "Ge", "Ge", "Ge", "Ge", "Ge", "Ge", "Ge", "Ge", "Ge", "Ge", "Ge", "Ge", "Ge", "Ge", "Ge", "Ge", "Ge", "Ge", "Ge", "Ge", "Ge", "Ge", "Ge", "Ge", "Ge", "Ge", "Ge", "Ge", "Ge", "Ge", "Ge", "Ge", "Ge", "Ge", "Ge", "Ge", "Ge", "Ge", "Ge", "Ge", "Ge", "Ge", "Ge", "Ge", "Ge", "Ge", "Ge", "O", "Ge", "Ge", "Ge", "Ge", "O", "Ge", "O", "Ge", "Ge", "Ge", "O", "Ge", "Ge", "O", "O", "O", "O", "O", "O", "O", "O", "O", "O", "Rh", "Rh", "Rh", "Rh", "Rh", "Rh", "O", "O", "O", "O", "O", "O", "O", "O", "O", "O", "O", "O", "Rh", "Rh", "Rh", "Rh", "Rh", "Rh", "O", "O", "O", "O", "O", "O", "O", "O", "O", "O", "O", "O", "Rh", "Rh", "Rh", "Rh", "Rh", "Rh", "O", "O", "O", "O", "O", "O", "O", "O", "O", "O", "O", "O", "Rh", "Rh", "Rh", "Rh", "Rh", "Rh"], "cartesian_positions_angstrom": [[-2.413, 6.128, -15.727], [-5.109, 7.463, -15.717], [-4.42, 2.113, -15.687], [-7.109, 3.467, -15.677], [0.268, 4.793, -15.679], [-1.736, 0.805, -15.644], [-2.772, 8.822, -15.236], [-0.069, 7.518, -15.165], [2.604, 6.198, -15.134], [-4.746, 4.772, -15.173], [-2.065, 3.488, -15.114], [0.638, 2.154, -15.101], [-1.834, 7.348, -14.389], [-4.515, 8.683, -14.375], [0.834, 6.023, -14.312], [-3.826, 3.286, -14.305], [-6.48, 4.633, -14.298], [-1.113, 2.006, -14.253], [-3.589, 7.145, -13.434], [-5.587, 3.09, -13.266], [-0.93, 5.9, -13.253], [1.851, 4.634, -13.123], [-0.107, 0.633, -13.03], [-2.841, 1.935, -13.031], [-3.94, 9.847, -12.77], [-3.246, 4.45, -12.626], [-5.827, 5.801, -12.634], [-1.31, 8.443, -12.622], [1.237, 7.096, -12.446], [-0.55, 3.134, -12.436], [-4.105, 5.969, -12.301], [-2.231, 9.943, -12.145], [2.462, 5.817, -11.899], [-2.254, 3.146, -11.878], [-0.514, 6.967, -11.866], [0.561, 1.761, -11.783], [-3.659, 6.444, -10.681], [-2.482, 3.077, -10.165], [-2.026, 6.346, -9.85], [-2.689, 10.108, -9.697], [2.81, 6.046, -9.519], [0.644, 2.012, -9.337], [-1.986, 4.139, -8.708], [2.185, 8.325, -8.718], [-5.917, 7.916, -8.57], [-6.133, 4.092, -8.469], [-1.968, 8.209, -8.342], [0.06, 4.062, -7.158], [-4.011, 4.018, -7.215], [0.187, 8.058, -7.162], [-4.009, 7.946, -7.004], [3.95, 7.97, -6.984], [0.018, 10.041, -5.72], [-3.996, 5.94, -5.658], [-4.028, 9.981, -5.622], [-0.007, 2.025, -5.685], [-0.016, 6.066, -5.696], [2.007, 6.02, -4.257], [-2.007, 2.007, -4.257], [-2.007, 6.02, -4.257], [-2.007, 10.033, -4.257], [-6.02, 6.02, -4.257], [2.007, 8.027, -2.838], [-2.007, 4.013, -2.838], [-2.007, 8.027, -2.838], [-6.02, 4.013, -2.838], [-6.02, 8.027, -2.838], [-4.013, 8.027, -1.419], [0.0, 0.0, -1.419], [0.0, 4.013, -1.419], [0.0, 8.027, -1.419], [-4.013, 4.013, -1.419], [-4.013, 10.033, 0.0], [0.0, 2.007, 0.0], [0.0, 6.02, 0.0], [0.0, 10.033, 0.0], [-4.013, 6.02, 0.0], [-2.007, 6.02, 1.419], [-2.007, 10.033, 1.419], [-6.02, 6.02, 1.419], [2.007, 6.02, 1.419], [-2.007, 2.007, 1.419], [-2.007, 8.027, 2.838], [-6.02, 4.013, 2.838], [-6.02, 8.027, 2.838], [2.007, 8.027, 2.838], [-2.007, 4.013, 2.838], [0.0, 4.013, 4.257], [0.0, 8.027, 4.257], [-4.013, 4.013, 4.257], [-4.013, 8.027, 4.257], [0.0, 0.0, 4.257], [0.04, 6.014, 5.708], [0.009, 10.04, 5.71], [-4.112, 6.003, 5.686], [-3.936, 10.037, 5.66], [-0.04, 2.015, 5.614], [-6.179, 6.071, 7.106], [-2.064, 6.014, 7.011], [-1.961, 1.971, 7.099], [-1.983, 10.022, 7.165], [2.152, 6.003, 7.117], [-1.822, 4.017, 8.416], [-6.308, 4.047, 8.535], [-5.804, 8.012, 8.613], [-2.06, 7.956, 8.501], [2.04, 8.023, 8.571], [-4.879, 4.812, 9.298], [0.154, 4.852, 9.615], [-3.572, 3.92, 10.096], [-3.838, 7.375, 10.078], [-0.155, -0.13, 10.233], [-4.476, 2.357, 10.276], [-0.015, 7.386, 9.697], [3.33, 6.551, 11.337], [-0.056, 4.396, 11.938], [-3.109, 5.419, 11.957], [-0.702, 9.546, 11.796], [-0.113, 7.938, 11.44], [-3.975, 9.004, 11.879], [0.205, 1.255, 12.292], [-1.724, 4.238, 12.622], [-2.345, 9.55, 12.505], [0.833, 2.928, 12.536], [-4.579, 5.524, 12.879], [-2.259, 6.651, 13.136], [-4.1, 2.531, 13.114], [0.545, 5.458, 13.248], [-1.349, 1.196, 13.203], [-4.713, 8.358, 13.36], [-6.917, 4.188, 13.377], [-1.23, 5.314, 14.327], [-5.861, 2.596, 14.289], [1.496, 3.995, 14.345], [-3.909, 6.661, 14.335], [0.867, 9.241, 14.384], [3.482, 7.893, 14.49], [-0.94, 9.069, 15.06], [-0.248, 3.83, 15.181], [-2.99, 5.165, 15.161], [1.712, 7.751, 15.244], [-3.561, 10.46, 15.249], [-5.613, 6.552, 15.244], [-2.558, 2.584, 15.581], [-0.622, 6.484, 15.735], [0.09, 1.196, 15.676], [-5.274, 3.809, 15.682], [2.087, 5.162, 15.728], [-3.249, 7.838, 15.723], [-3.553, 3.952, 16.579], [-1.532, 7.961, 16.606], [-6.214, 5.287, 16.594], [-4.197, 9.27, 16.629], [-0.869, 2.629, 16.593], [1.114, 6.586, 16.645], [0.197, 8.082, 17.502], [-1.813, 4.092, 17.483], [-2.465, 9.417, 17.501], [-4.485, 5.407, 17.502], [2.866, 6.729, 17.506], [0.863, 2.724, 17.515], [-4.142, 2.726, 17.976], [-2.139, 6.756, 18.028], [-6.829, 4.064, 17.975], [-4.826, 8.076, 18.025], [-1.487, 1.392, 17.97], [0.521, 5.384, 18.034], [0.807, 9.3, 18.89], [-1.209, 5.279, 18.911], [-1.865, 10.64, 18.881], [-3.879, 6.617, 18.906], [3.478, 7.963, 18.881], [1.466, 3.938, 18.916], [-0.923, 9.183, 19.787], [-2.94, 5.151, 19.792], [-3.599, 10.525, 19.776], [-5.613, 6.492, 19.791], [1.748, 7.84, 19.785], [-0.274, 3.81, 19.793], [-2.609, 2.467, 20.31], [-0.595, 6.499, 20.312], [-5.273, 3.81, 20.291], [-3.264, 7.844, 20.294], [0.064, 1.136, 20.293], [2.07, 5.171, 20.303], [-3.539, 3.935, 21.193], [-1.523, 7.979, 21.191], [-6.221, 5.272, 21.17], [-4.209, 9.323, 21.172], [-0.872, 2.596, 21.192], [1.14, 6.648, 21.201]]}}], "notes_on_the_results": {"why_null": "Values of interface_energy_J_per_m2 and interface_energy_with_no_reservoir_J_per_m2 that aren't known to be sound are left out.", "notes": ["at hole barriers under 0.02 eV the Fermi level is inside r²SCAN's own valence band, whose holes may hold the barrier up", "in all of its cells the two crystals have mixed, so the interface isn't abrupt: the barrier there is that of the mixed layer found, and not of the contact's own crystal and face, and the interface energy includes the heat of that reaction, as far as this thin cell and short search let it go", "the search could add or remove atoms at the chemical potentials given, as if from a reservoir"]}, "run_times": ["structure search with the learned potential PET-MAD, 3 runs (187 to 203 atoms): 794 to 1,435 s each on 16 vCPUs (AMD EPYC, Intel Xeon).", "r²SCAN relaxation in our DFT code, 2 runs (191 to 203 atoms): 562 to 2,552 s each on 16 vCPUs (Intel Xeon).", "r²SCAN single point in our DFT code (203 atoms): 844 s on 60 vCPUs (Intel Xeon).", "r²SCAN relaxation of a contact's cell in our DFT code (191 atoms): 358 s on 32 vCPUs (AMD EPYC).", "r²SCAN single point of a contact's cell in our DFT code (191 atoms): 163 s on 32 vCPUs (AMD EPYC).", "r²SCAN single point of the bulk semiconductor in our DFT code (2 atoms): 5 s on 16 vCPUs (Intel Xeon).", "r²SCAN single points of the bulk references in our DFT code, 4 runs (1 to 6 atoms): 3 to 19 s each on 8 vCPUs (AMD EPYC, Intel Xeon)."]}